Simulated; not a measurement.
{"material": "amorphous Zr₀.₉Al₀.₁O₁.₉₅ on 4H-SiC", "family": "amorphous insulators on GaN and silicon carbide", "design": {"channel": "4H-SiC", "host": "Zr", "guest": "Al", "share": 0.1, "nitrogen": 0}, "what": "one periodic stack of amorphous Zr₀.₉Al₀.₁O₁.₉₅ and 4H-SiC(0001), with two interfaces", "formula": "Al4Zr31C120H24O80Si120", "method": "Quenched from the melt with the learned potential PET-MAD, and partly relaxed in r²SCAN with the channel's inner planes held. The barriers use this stack's line-up, HSE06 edges for the channel, and dielectric-dependent PBE0 edges for the vibrating glass. The channel is two mirrored halves, whose backs are capped with hydrogen and face each other across a gap.", "check_against_measurements": {"summary": "Barriers for holes were compared with 18 photoemission values from three groups, mostly of simple oxides on GaN. A change of insulator within one group's values was 0.63 eV off, against 1.03 eV for predicting no change, but among the metal oxides alone it was hardly better than predicting no change. Barriers for electrons failed the same check (1.6 eV off, no better than no change), and oxynitrides, the interface's own dipole and the other properties are unchecked.", "properties": {"barrier for holes": {"bar": "missed, with an error in a change of 0.63 eV, where 0.5 was allowed and predicting no change gives 1.03", "least_change_taken_as_resolved": "0.65 eV"}}, "failed": {"barrier for electrons": "an error in a change of 1.63 eV, against a bar of 0.50 and 1.60 for predicting no change"}}, "known_limit": "Against 12 measured cases on GaN and SiC, ten of this method's conduction edges were within about 0.8 eV, as often high as low. MgO's was about 3 eV too low, and that of an oxide of Al and Ti 1.5 eV too high. So a change in the barrier for electrons between insulators was no better than predicting none.", "caveats": ["By our own rule, a cell is partly crystallised if its cations' strongest Bragg peak is over half a perfect crystal's. Glassy ones have 0.15 to 0.4 of it, and some lie between.", "The hybrid's gaps of these glasses can miss those of real films by about 2 eV either way. Silica's is 9.9 eV against a measured 8.9 (Afanas'ev and Stesmans, 2000), and MgO's barriers on GaN are 2.3 eV for holes and 0.1 for electrons, against a measured 1.2 and 2.8 (Supardan and colleagues, 2019)."], "quench_ps": 13.8, "partly_crystallised": false, "strongest_bragg_peak_of_the_cations": 0.456, "barriers_ev": {"electrons": 0.502, "holes": 2.006}, "r2scan_gap_at_one_k_point_ev": 2.767, "largest_force_left_ev_angstrom": 0.091, "structure_from_learned_potential": {"lattice_angstrom": [[9.228, 5.328, 0.0], [-9.228, 5.328, 0.0], [0.0, 0.0, 43.918]], "sites_fractional": [["Si", 0.0068, 0.5085, 0.6248], ["Si", 0.1722, 0.8366, 0.6235], ["Si", 0.0065, 0.0052, 0.6247], ["Si", 0.1738, 0.3388, 0.6266], ["Si", 0.3393, 0.6697, 0.6224], ["Si", 0.3426, 0.1725, 0.6242], ["Si", 0.5036, 0.5071, 0.6229], ["Si", 0.6726, 0.8379, 0.6242], ["Si", 0.5084, 0.0083, 0.6248], ["Si", 0.6721, 0.3399, 0.6248], ["Si", 0.8377, 0.6736, 0.6222], ["Si", 0.8407, 0.1753, 0.6251], ["C", 0.1715, 0.6707, 0.6092], ["C", 0.3396, 0.0044, 0.61], ["C", 0.1736, 0.1723, 0.6109], ["C", 0.3356, 0.5018, 0.6092], ["C", 0.5059, 0.84, 0.6102], ["C", 0.5058, 0.3394, 0.61], ["C", 0.6699, 0.6719, 0.6085], ["C", 0.8394, 0.0064, 0.6107], ["C", 0.673, 0.1732, 0.6102], ["C", 0.8386, 0.5043, 0.6102], ["C", 0.0067, 0.8396, 0.6095], ["C", 0.0074, 0.3405, 0.6111], ["Si", 0.1669, 0.6669, 0.5665], ["Si", 0.3344, 0.0006, 0.5668], ["Si", 0.1678, 0.1679, 0.5673], ["Si", 0.333, 0.4995, 0.5665], ["Si", 0.5011, 0.8349, 0.5669], ["Si", 0.5009, 0.3342, 0.5668], ["Si", 0.6668, 0.6676, 0.5662], ["Si", 0.8343, 0.0011, 0.5672], ["Si", 0.6677, 0.1676, 0.567], ["Si", 0.834, 0.5001, 0.5669], ["Si", 0.0012, 0.8348, 0.5666], ["Si", 0.0015, 0.3347, 0.5674], ["C", 0.1667, 0.5, 0.5524], ["C", 0.3333, 0.8333, 0.5524], ["C", 0.1667, 1.0, 0.5524], ["C", 0.3333, 0.3333, 0.5524], ["C", 0.5, 0.6667, 0.5524], ["C", 0.5, 0.1667, 0.5524], ["C", 0.6667, 0.5, 0.5524], ["C", 0.8333, 0.8333, 0.5524], ["C", 0.6667, 1.0, 0.5524], ["C", 0.8333, 0.3333, 0.5524], ["C", 0.0, 0.6667, 0.5524], ["C", 0.0, 0.1667, 0.5524], ["Si", 0.1667, 0.5, 0.5093], ["Si", 0.3333, 0.8333, 0.5093], ["Si", 0.1667, 1.0, 0.5093], ["Si", 0.3333, 0.3333, 0.5093], ["Si", 0.5, 0.6667, 0.5093], ["Si", 0.5, 0.1667, 0.5093], ["Si", 0.6667, 0.5, 0.5093], ["Si", 0.8333, 0.8333, 0.5093], ["Si", 0.6667, 1.0, 0.5093], ["Si", 0.8333, 0.3333, 0.5093], ["Si", 0.0, 0.6667, 0.5093], ["Si", 0.0, 0.1667, 0.5093], ["C", 0.1667, 0.6667, 0.495], ["C", 0.3333, 0.0, 0.495], ["C", 0.1667, 0.1667, 0.495], ["C", 0.3333, 0.5, 0.495], ["C", 0.5, 0.8333, 0.495], ["C", 0.5, 0.3333, 0.495], ["C", 0.6667, 0.6667, 0.495], ["C", 0.8333, 0.0, 0.495], ["C", 0.6667, 0.1667, 0.495], ["C", 0.8333, 0.5, 0.495], ["C", 0.0, 0.8333, 0.495], ["C", 0.0, 0.3333, 0.495], ["Si", 0.1667, 0.6667, 0.452], ["Si", 0.3333, 0.0, 0.452], ["Si", 0.1667, 0.1667, 0.452], ["Si", 0.3333, 0.5, 0.452], ["Si", 0.5, 0.8333, 0.452], ["Si", 0.5, 0.3333, 0.452], ["Si", 0.6667, 0.6667, 0.452], ["Si", 0.8333, 0.0, 0.452], ["Si", 0.6667, 0.1667, 0.452], ["Si", 0.8333, 0.5, 0.452], ["Si", 0.0, 0.8333, 0.452], ["Si", 0.0, 0.3333, 0.452], ["C", 1.0, 0.5, 0.4378], ["C", 0.1667, 0.8333, 0.4378], ["C", 0.0, 0.0, 0.4378], ["C", 0.1667, 0.3333, 0.4378], ["C", 0.3333, 0.6667, 0.4378], ["C", 0.3333, 0.1667, 0.4378], ["C", 0.5, 0.5, 0.4378], ["C", 0.6667, 0.8333, 0.4378], ["C", 0.5, 1.0, 0.4378], ["C", 0.6667, 0.3333, 0.4378], ["C", 0.8333, 0.6667, 0.4378], ["C", 0.8333, 0.1667, 0.4378], ["Si", 1.0, 0.5, 0.3947], ["Si", 0.1667, 0.8333, 0.3947], ["Si", 0.0, 0.0, 0.3947], ["Si", 0.1667, 0.3333, 0.3947], ["Si", 0.3333, 0.6667, 0.3947], ["Si", 0.3333, 0.1667, 0.3947], ["Si", 0.5, 0.5, 0.3947], ["Si", 0.6667, 0.8333, 0.3947], ["Si", 0.5, 1.0, 0.3947], ["Si", 0.6667, 0.3333, 0.3947], ["Si", 0.8333, 0.6667, 0.3947], ["Si", 0.8333, 0.1667, 0.3947], ["C", 0.1667, 0.6667, 0.3803], ["C", 0.3333, 0.0, 0.3803], ["C", 0.1667, 0.1667, 0.3803], ["C", 0.3333, 0.5, 0.3803], ["C", 0.5, 0.8333, 0.3803], ["C", 0.5, 0.3333, 0.3803], ["C", 0.6667, 0.6667, 0.3803], ["C", 0.8333, 0.0, 0.3803], ["C", 0.6667, 0.1667, 0.3803], ["C", 0.8333, 0.5, 0.3803], ["C", 0.0, 0.8333, 0.3803], ["C", 0.0, 0.3333, 0.3803], ["H", 0.1667, 0.6667, 0.3559], ["H", 0.3333, 0.0, 0.3559], ["H", 0.1667, 0.1667, 0.3559], ["H", 0.3333, 0.5, 0.3559], ["H", 0.5, 0.8333, 0.3559], ["H", 0.5, 0.3333, 0.3559], ["H", 0.6667, 0.6667, 0.3559], ["H", 0.8333, 0.0, 0.3559], ["H", 0.6667, 0.1667, 0.3559], ["H", 0.8333, 0.5, 0.3559], ["H", 0.0, 0.8333, 0.3559], ["H", 0.0, 0.3333, 0.3559], ["Si", 0.0003, 0.5049, 0.0004], ["Si", 0.1642, 0.8382, 0.001], ["Si", 0.9937, 0.0037, 0.0007], ["Si", 0.1626, 0.334, 0.9965], ["Si", 0.3295, 0.6713, 0.9987], ["Si", 0.33, 0.1695, 0.0019], ["Si", 0.501, 0.5019, 0.9983], ["Si", 0.6612, 0.8335, 0.9997], ["Si", 0.5003, 0.0035, 0.9994], ["Si", 0.668, 0.3377, 0.0005], ["Si", 0.8307, 0.6718, 0.9989], ["Si", 0.8287, 0.169, 0.0004], ["C", 0.1649, 0.671, 0.0146], ["C", 0.3329, 0.0028, 0.0143], ["C", 0.1625, 0.1696, 0.0142], ["C", 0.3311, 0.5014, 0.0115], ["C", 0.4971, 0.8352, 0.014], ["C", 0.4995, 0.3359, 0.0142], ["C", 0.6639, 0.6688, 0.014], ["C", 0.8275, 0.001, 0.0143], ["C", 0.6647, 0.17, 0.0146], ["C", 0.8333, 0.5052, 0.014], ["C", 0.9973, 0.8376, 0.0141], ["C", 0.9988, 0.3357, 0.0134], ["Si", 0.1665, 0.6673, 0.0574], ["Si", 0.3335, 0.0002, 0.0574], ["Si", 0.1658, 0.1677, 0.0572], ["Si", 0.3327, 0.5, 0.056], ["Si", 0.4995, 0.8334, 0.057], ["Si", 0.5002, 0.3342, 0.0573], ["Si", 0.6659, 0.6669, 0.057], ["Si", 0.8321, 0.9999, 0.0574], ["Si", 0.6663, 0.1672, 0.0574], ["Si", 0.8334, 0.5011, 0.0571], ["Si", 0.9993, 0.8339, 0.0573], ["Si", 0.0003, 0.3338, 0.0568], ["C", 0.1667, 0.5, 0.0715], ["C", 0.3333, 0.8333, 0.0715], ["C", 0.1667, 1.0, 0.0715], ["C", 0.3333, 0.3333, 0.0715], ["C", 0.5, 0.6667, 0.0715], ["C", 0.5, 0.1667, 0.0715], ["C", 0.6667, 0.5, 0.0715], ["C", 0.8333, 0.8333, 0.0715], ["C", 0.6667, 1.0, 0.0715], ["C", 0.8333, 0.3333, 0.0715], ["C", 0.0, 0.6667, 0.0715], ["C", 0.0, 0.1667, 0.0715], ["Si", 0.1667, 0.5, 0.1147], ["Si", 0.3333, 0.8333, 0.1147], ["Si", 0.1667, 1.0, 0.1147], ["Si", 0.3333, 0.3333, 0.1147], ["Si", 0.5, 0.6667, 0.1147], ["Si", 0.5, 0.1667, 0.1147], ["Si", 0.6667, 0.5, 0.1147], ["Si", 0.8333, 0.8333, 0.1147], ["Si", 0.6667, 1.0, 0.1147], ["Si", 0.8333, 0.3333, 0.1147], ["Si", 0.0, 0.6667, 0.1147], ["Si", 0.0, 0.1667, 0.1147], ["C", 0.1667, 0.6667, 0.129], ["C", 0.3333, 0.0, 0.129], ["C", 0.1667, 0.1667, 0.129], ["C", 0.3333, 0.5, 0.129], ["C", 0.5, 0.8333, 0.129], ["C", 0.5, 0.3333, 0.129], ["C", 0.6667, 0.6667, 0.129], ["C", 0.8333, 0.0, 0.129], ["C", 0.6667, 0.1667, 0.129], ["C", 0.8333, 0.5, 0.129], ["C", 0.0, 0.8333, 0.129], ["C", 0.0, 0.3333, 0.129], ["Si", 0.1667, 0.6667, 0.172], ["Si", 0.3333, 0.0, 0.172], ["Si", 0.1667, 0.1667, 0.172], ["Si", 0.3333, 0.5, 0.172], ["Si", 0.5, 0.8333, 0.172], ["Si", 0.5, 0.3333, 0.172], ["Si", 0.6667, 0.6667, 0.172], ["Si", 0.8333, 0.0, 0.172], ["Si", 0.6667, 0.1667, 0.172], ["Si", 0.8333, 0.5, 0.172], ["Si", 0.0, 0.8333, 0.172], ["Si", 0.0, 0.3333, 0.172], ["C", 1.0, 0.5, 0.1862], ["C", 0.1667, 0.8333, 0.1862], ["C", 0.0, 0.0, 0.1862], ["C", 0.1667, 0.3333, 0.1862], ["C", 0.3333, 0.6667, 0.1862], ["C", 0.3333, 0.1667, 0.1862], ["C", 0.5, 0.5, 0.1862], ["C", 0.6667, 0.8333, 0.1862], ["C", 0.5, 1.0, 0.1862], ["C", 0.6667, 0.3333, 0.1862], ["C", 0.8333, 0.6667, 0.1862], ["C", 0.8333, 0.1667, 0.1862], ["Si", 1.0, 0.5, 0.2293], ["Si", 0.1667, 0.8333, 0.2293], ["Si", 0.0, 0.0, 0.2293], ["Si", 0.1667, 0.3333, 0.2293], ["Si", 0.3333, 0.6667, 0.2293], ["Si", 0.3333, 0.1667, 0.2293], ["Si", 0.5, 0.5, 0.2293], ["Si", 0.6667, 0.8333, 0.2293], ["Si", 0.5, 1.0, 0.2293], ["Si", 0.6667, 0.3333, 0.2293], ["Si", 0.8333, 0.6667, 0.2293], ["Si", 0.8333, 0.1667, 0.2293], ["C", 0.1667, 0.6667, 0.2437], ["C", 0.3333, 0.0, 0.2437], ["C", 0.1667, 0.1667, 0.2437], ["C", 0.3333, 0.5, 0.2437], ["C", 0.5, 0.8333, 0.2437], ["C", 0.5, 0.3333, 0.2437], ["C", 0.6667, 0.6667, 0.2437], ["C", 0.8333, 0.0, 0.2437], ["C", 0.6667, 0.1667, 0.2437], ["C", 0.8333, 0.5, 0.2437], ["C", 0.0, 0.8333, 0.2437], ["C", 0.0, 0.3333, 0.2437], ["H", 0.1667, 0.6667, 0.268], ["H", 0.3333, 0.0, 0.268], ["H", 0.1667, 0.1667, 0.268], ["H", 0.3333, 0.5, 0.268], ["H", 0.5, 0.8333, 0.268], ["H", 0.5, 0.3333, 0.268], ["H", 0.6667, 0.6667, 0.268], ["H", 0.8333, 0.0, 0.268], ["H", 0.6667, 0.1667, 0.268], ["H", 0.8333, 0.5, 0.268], ["H", 0.0, 0.8333, 0.268], ["H", 0.0, 0.3333, 0.268], ["O", 0.3507, 0.1109, 0.9125], ["O", 0.3434, 0.8182, 0.7038], ["O", 0.9676, 0.3035, 0.7227], ["O", 0.6763, 0.241, 0.7142], ["O", 0.4328, 0.4199, 0.8037], ["Zr", 0.8754, 0.4144, 0.701], ["O", 0.5197, 0.4494, 0.7138], ["O", 0.2393, 0.1599, 0.801], ["O", 0.3151, 0.4481, 0.7448], ["O", 0.0657, 0.5559, 0.7999], ["Zr", 0.5599, 0.8882, 0.6952], ["O", 0.9153, 0.8787, 0.7749], ["Zr", 0.5432, 0.6396, 0.8231], ["O", 0.7604, 0.0483, 0.7826], ["O", 0.3233, 0.1695, 0.9645], ["O", 0.1675, 0.8676, 0.7774], ["O", 0.0064, 0.5139, 0.9629], ["O", 0.5399, 0.7362, 0.9046], ["Zr", 0.6181, 0.9831, 0.8273], ["O", 0.8555, 0.5052, 0.8572], ["O", 0.6978, 0.8539, 0.8352], ["O", 0.0259, 0.9456, 0.8572], ["O", 0.1169, 0.8412, 0.7197], ["O", 0.4232, 0.7695, 0.8245], ["O", 0.3664, 0.8474, 0.9108], ["Zr", 0.3224, 0.8967, 0.743], ["O", 0.3672, 0.3638, 0.9091], ["Zr", 0.6824, 0.6335, 0.6902], ["O", 0.5179, 0.4963, 0.9612], ["O", 0.3833, 0.0846, 0.714], ["Zr", 0.1581, 0.014, 0.9347], ["O", 0.5885, 0.6814, 0.7757], ["Zr", 0.9636, 0.147, 0.6963], ["O", 0.1958, 0.5504, 0.7086], ["O", 0.4311, 0.2108, 0.857], ["O", 0.6537, 0.829, 0.9614], ["O", 0.1369, 0.8604, 0.9038], ["O", 0.1596, 0.8474, 0.963], ["Zr", 0.1428, 0.4976, 0.756], ["O", 0.7755, 0.9946, 0.7156], ["O", 0.5051, 0.0436, 0.7939], ["O", 0.3487, 0.5267, 0.848], ["Zr", 0.4374, 0.1846, 0.8104], ["O", 0.958, 0.2911, 0.915], ["Al", 0.2004, 0.6828, 0.6808], ["Zr", 0.2188, 0.32, 0.8236], ["O", 0.2075, 0.7461, 0.8602], ["O", 0.7804, 0.0152, 0.9092], ["O", 0.5249, 0.0267, 0.663], ["O", 0.8225, 0.1652, 0.9631], ["Zr", 0.3736, 0.7077, 0.8741], ["O", 0.0197, 0.0149, 0.6622], ["O", 0.6472, 0.5724, 0.848], ["Zr", 0.1697, 0.6935, 0.9322], ["Zr", 0.6354, 0.3929, 0.8666], ["Zr", 0.3343, 0.9866, 0.8759], ["O", 0.8003, 0.7717, 0.7247], ["O", 0.0195, 0.53, 0.6631], ["Zr", 0.3426, 0.4897, 0.6977], ["O", 0.9681, 0.5817, 0.9102], ["O", 0.7674, 0.561, 0.7756], ["O", 0.5131, 0.0054, 0.9625], ["Al", 0.5252, 0.1844, 0.6854], ["O", 0.2218, 0.5627, 0.9039], ["O", 0.6508, 0.3278, 0.8226], ["O", 0.8456, 0.7778, 0.8985], ["O", 0.2762, 0.9718, 0.8296], ["O", 0.4997, 0.5182, 0.66], ["O", 0.3608, 0.1665, 0.6618], ["O", 0.1221, 0.1283, 0.7154], ["O", 0.288, 0.7106, 0.7664], ["Zr", 0.5189, 0.4629, 0.7594], ["O", 0.6532, 0.2747, 0.9047], ["Zr", 0.497, 0.313, 0.9329], ["O", 0.5481, 0.9652, 0.7397], ["O", 0.1149, 0.2726, 0.8651], ["Zr", 0.2188, 0.7571, 0.811], ["Zr", 0.066, 0.9536, 0.8104], ["O", 0.8315, 0.6797, 0.6585], ["Zr", 0.1864, 0.3602, 0.9105], ["O", 0.5235, 0.694, 0.7089], ["Al", 0.908, 0.2015, 0.8033], ["Zr", 0.8536, 0.4976, 0.8096], ["Zr", 0.9303, 0.7062, 0.7454], ["Zr", 0.8453, 0.3819, 0.9289], ["O", 0.1819, 0.3401, 0.6645], ["O", 0.8141, 0.1543, 0.841], ["O", 0.6707, 0.8354, 0.6614], ["Zr", 0.9669, 0.7222, 0.8734], ["O", 0.0606, 0.1137, 0.9113], ["O", 0.8542, 0.1906, 0.6624], ["O", 0.5144, 0.97, 0.8669], ["O", 0.993, 0.7325, 0.8238], ["O", 0.3161, 0.6841, 0.9621], ["O", 0.3356, 0.6646, 0.6596], ["Al", 0.9259, 0.1242, 0.937], ["Zr", 0.7405, 0.8744, 0.7569], ["O", 0.148, 0.3189, 0.959], ["O", 0.8067, 0.5546, 0.7104], ["Zr", 0.9317, 0.0671, 0.8677], ["O", 0.6464, 0.4991, 0.909], ["O", 0.834, 0.31, 0.7851], ["Zr", 0.1853, 0.0139, 0.692], ["O", 0.9878, 0.0144, 0.9629], ["O", 0.6678, 0.3348, 0.6624], ["O", 0.6761, 0.3416, 0.9629], ["O", 0.5294, 0.2729, 0.7663], ["O", 0.997, 0.1053, 0.8196], ["Zr", 0.6904, 0.6836, 0.9288], ["O", 0.991, 0.5473, 0.7395], ["Zr", 0.5768, 0.92, 0.9285], ["O", 0.1758, 0.8283, 0.6609], ["O", 0.0966, 0.3402, 0.7921], ["O", 0.8252, 0.6834, 0.9621], ["Zr", 0.6571, 0.1744, 0.7593]]}, "structure_after_r2scan": {"lattice_angstrom": [[9.228, 5.328, 0.0], [-9.228, 5.328, 0.0], [0.0, 0.0, 43.918]], "sites_fractional": [["Si", 0.0034, 0.5036, 0.6245], ["Si", 0.1692, 0.8318, 0.6234], ["Si", 0.0038, 0.0011, 0.6243], ["Si", 0.1718, 0.3345, 0.6262], ["Si", 0.3371, 0.6658, 0.6223], ["Si", 0.3388, 0.1675, 0.6243], ["Si", 0.501, 0.5028, 0.6228], ["Si", 0.6695, 0.8339, 0.6241], ["Si", 0.505, 0.0034, 0.6245], ["Si", 0.6685, 0.3345, 0.6248], ["Si", 0.8349, 0.6694, 0.6225], ["Si", 0.8382, 0.1717, 0.6252], ["C", 0.1692, 0.6666, 0.6092], ["C", 0.3367, 0.0004, 0.61], ["C", 0.1711, 0.1683, 0.6107], ["C", 0.3339, 0.4988, 0.6091], ["C", 0.5031, 0.836, 0.6101], ["C", 0.5028, 0.3351, 0.6102], ["C", 0.6678, 0.6682, 0.6087], ["C", 0.8368, 0.003, 0.6108], ["C", 0.6705, 0.1691, 0.6102], ["C", 0.8355, 0.5004, 0.6104], ["C", 0.0039, 0.8354, 0.6095], ["C", 0.005, 0.3367, 0.6111], ["Si", 0.1666, 0.6662, 0.5664], ["Si", 0.3339, 0.9999, 0.5668], ["Si", 0.1676, 0.1672, 0.5672], ["Si", 0.3328, 0.4991, 0.5665], ["Si", 0.5006, 0.8342, 0.5668], ["Si", 0.5004, 0.3335, 0.5669], ["Si", 0.6665, 0.667, 0.5663], ["Si", 0.8339, 0.0006, 0.5672], ["Si", 0.6674, 0.167, 0.567], ["Si", 0.8334, 0.4994, 0.5669], ["Si", 0.0008, 0.834, 0.5666], ["Si", 0.0012, 0.334, 0.5674], ["C", 0.1667, 0.5, 0.5524], ["C", 0.3333, 0.8333, 0.5524], ["C", 0.1667, 1.0, 0.5524], ["C", 0.3333, 0.3333, 0.5524], ["C", 0.5, 0.6667, 0.5524], ["C", 0.5, 0.1667, 0.5524], ["C", 0.6667, 0.5, 0.5524], ["C", 0.8333, 0.8333, 0.5524], ["C", 0.6667, 1.0, 0.5524], ["C", 0.8333, 0.3333, 0.5524], ["C", 0.0, 0.6667, 0.5524], ["C", 0.0, 0.1667, 0.5524], ["Si", 0.1667, 0.5, 0.5093], ["Si", 0.3333, 0.8333, 0.5093], ["Si", 0.1667, 1.0, 0.5093], ["Si", 0.3333, 0.3333, 0.5093], ["Si", 0.5, 0.6667, 0.5093], ["Si", 0.5, 0.1667, 0.5093], ["Si", 0.6667, 0.5, 0.5093], ["Si", 0.8333, 0.8333, 0.5093], ["Si", 0.6667, 1.0, 0.5093], ["Si", 0.8333, 0.3333, 0.5093], ["Si", 0.0, 0.6667, 0.5093], ["Si", 0.0, 0.1667, 0.5093], ["C", 0.1667, 0.6667, 0.495], ["C", 0.3333, 0.0, 0.495], ["C", 0.1667, 0.1667, 0.495], ["C", 0.3333, 0.5, 0.495], ["C", 0.5, 0.8333, 0.495], ["C", 0.5, 0.3333, 0.495], ["C", 0.6667, 0.6667, 0.495], ["C", 0.8333, 0.0, 0.495], ["C", 0.6667, 0.1667, 0.495], ["C", 0.8333, 0.5, 0.495], ["C", 0.0, 0.8333, 0.495], ["C", 0.0, 0.3333, 0.495], ["Si", 0.1667, 0.6667, 0.452], ["Si", 0.3333, 0.0, 0.452], ["Si", 0.1667, 0.1667, 0.452], ["Si", 0.3333, 0.5, 0.452], ["Si", 0.5, 0.8333, 0.452], ["Si", 0.5, 0.3333, 0.452], ["Si", 0.6667, 0.6667, 0.452], ["Si", 0.8333, 0.0, 0.452], ["Si", 0.6667, 0.1667, 0.452], ["Si", 0.8333, 0.5, 0.452], ["Si", 0.0, 0.8333, 0.452], ["Si", 0.0, 0.3333, 0.452], ["C", 1.0, 0.5, 0.4378], ["C", 0.1667, 0.8333, 0.4378], ["C", 0.0, 0.0, 0.4378], ["C", 0.1667, 0.3333, 0.4378], ["C", 0.3333, 0.6667, 0.4378], ["C", 0.3333, 0.1667, 0.4378], ["C", 0.5, 0.5, 0.4378], ["C", 0.6667, 0.8333, 0.4378], ["C", 0.5, 1.0, 0.4378], ["C", 0.6667, 0.3333, 0.4378], ["C", 0.8333, 0.6667, 0.4378], ["C", 0.8333, 0.1667, 0.4378], ["Si", 1.0, 0.5, 0.3947], ["Si", 0.1667, 0.8333, 0.3947], ["Si", 0.0, 0.0, 0.3947], ["Si", 0.1667, 0.3333, 0.3947], ["Si", 0.3333, 0.6667, 0.3947], ["Si", 0.3333, 0.1667, 0.3947], ["Si", 0.5, 0.5, 0.3947], ["Si", 0.6667, 0.8333, 0.3947], ["Si", 0.5, 1.0, 0.3947], ["Si", 0.6667, 0.3333, 0.3947], ["Si", 0.8333, 0.6667, 0.3947], ["Si", 0.8333, 0.1667, 0.3947], ["C", 0.1667, 0.6667, 0.3803], ["C", 0.3333, 0.0, 0.3803], ["C", 0.1667, 0.1667, 0.3803], ["C", 0.3333, 0.5, 0.3803], ["C", 0.5, 0.8333, 0.3803], ["C", 0.5, 0.3333, 0.3803], ["C", 0.6667, 0.6667, 0.3803], ["C", 0.8333, 0.0, 0.3803], ["C", 0.6667, 0.1667, 0.3803], ["C", 0.8333, 0.5, 0.3803], ["C", 0.0, 0.8333, 0.3803], ["C", 0.0, 0.3333, 0.3803], ["H", 0.1667, 0.6667, 0.3559], ["H", 0.3333, 0.0, 0.3559], ["H", 0.1667, 0.1667, 0.3559], ["H", 0.3333, 0.5, 0.3559], ["H", 0.5, 0.8333, 0.3559], ["H", 0.5, 0.3333, 0.3559], ["H", 0.6667, 0.6667, 0.3559], ["H", 0.8333, 0.0, 0.3559], ["H", 0.6667, 0.1667, 0.3559], ["H", 0.8333, 0.5, 0.3559], ["H", 0.0, 0.8333, 0.3559], ["H", 0.0, 0.3333, 0.3559], ["Si", 0.9989, 0.4994, 0.0011], ["Si", 0.1629, 0.8343, 0.0002], ["Si", 0.9939, 0.9996, 0.0004], ["Si", 0.1622, 0.3308, 0.9967], ["Si", 0.3298, 0.6685, 0.9986], ["Si", 0.3287, 0.1628, 0.0026], ["Si", 0.4975, 0.4942, 0.9985], ["Si", 0.6592, 0.8259, 0.0001], ["Si", 0.4997, 0.9988, 0.0002], ["Si", 0.6661, 0.3318, 0.001], ["Si", 0.8271, 0.665, 0.9983], ["Si", 0.8288, 0.1648, 0.0008], ["C", 0.1641, 0.6673, 0.0142], ["C", 0.3315, 0.9969, 0.0147], ["C", 0.162, 0.166, 0.0142], ["C", 0.3304, 0.4986, 0.0115], ["C", 0.4969, 0.831, 0.0143], ["C", 0.4979, 0.3306, 0.0145], ["C", 0.6616, 0.6622, 0.0141], ["C", 0.8267, 0.9961, 0.014], ["C", 0.6645, 0.1658, 0.0149], ["C", 0.8318, 0.5006, 0.0139], ["C", 0.9952, 0.8324, 0.0134], ["C", 0.9981, 0.3315, 0.0139], ["Si", 0.1665, 0.667, 0.0572], ["Si", 0.3331, 0.9989, 0.0575], ["Si", 0.1655, 0.167, 0.0572], ["Si", 0.3328, 0.4997, 0.056], ["Si", 0.4993, 0.8326, 0.0572], ["Si", 0.5, 0.3333, 0.0574], ["Si", 0.6655, 0.6656, 0.057], ["Si", 0.8319, 0.999, 0.0572], ["Si", 0.6663, 0.1665, 0.0576], ["Si", 0.8331, 0.5004, 0.0571], ["Si", 0.9989, 0.8329, 0.0569], ["Si", 0.0001, 0.3329, 0.057], ["C", 0.1667, 0.5, 0.0715], ["C", 0.3333, 0.8333, 0.0715], ["C", 0.1667, 1.0, 0.0715], ["C", 0.3333, 0.3333, 0.0715], ["C", 0.5, 0.6667, 0.0715], ["C", 0.5, 0.1667, 0.0715], ["C", 0.6667, 0.5, 0.0715], ["C", 0.8333, 0.8333, 0.0715], ["C", 0.6667, 1.0, 0.0715], ["C", 0.8333, 0.3333, 0.0715], ["C", 0.0, 0.6667, 0.0715], ["C", 0.0, 0.1667, 0.0715], ["Si", 0.1667, 0.5, 0.1147], ["Si", 0.3333, 0.8333, 0.1147], ["Si", 0.1667, 1.0, 0.1147], ["Si", 0.3333, 0.3333, 0.1147], ["Si", 0.5, 0.6667, 0.1147], ["Si", 0.5, 0.1667, 0.1147], ["Si", 0.6667, 0.5, 0.1147], ["Si", 0.8333, 0.8333, 0.1147], ["Si", 0.6667, 1.0, 0.1147], ["Si", 0.8333, 0.3333, 0.1147], ["Si", 0.0, 0.6667, 0.1147], ["Si", 0.0, 0.1667, 0.1147], ["C", 0.1667, 0.6667, 0.129], ["C", 0.3333, 0.0, 0.129], ["C", 0.1667, 0.1667, 0.129], ["C", 0.3333, 0.5, 0.129], ["C", 0.5, 0.8333, 0.129], ["C", 0.5, 0.3333, 0.129], ["C", 0.6667, 0.6667, 0.129], ["C", 0.8333, 0.0, 0.129], ["C", 0.6667, 0.1667, 0.129], ["C", 0.8333, 0.5, 0.129], ["C", 0.0, 0.8333, 0.129], ["C", 0.0, 0.3333, 0.129], ["Si", 0.1667, 0.6667, 0.172], ["Si", 0.3333, 0.0, 0.172], ["Si", 0.1667, 0.1667, 0.172], ["Si", 0.3333, 0.5, 0.172], ["Si", 0.5, 0.8333, 0.172], ["Si", 0.5, 0.3333, 0.172], ["Si", 0.6667, 0.6667, 0.172], ["Si", 0.8333, 0.0, 0.172], ["Si", 0.6667, 0.1667, 0.172], ["Si", 0.8333, 0.5, 0.172], ["Si", 0.0, 0.8333, 0.172], ["Si", 0.0, 0.3333, 0.172], ["C", 1.0, 0.5, 0.1862], ["C", 0.1667, 0.8333, 0.1862], ["C", 0.0, 0.0, 0.1862], ["C", 0.1667, 0.3333, 0.1862], ["C", 0.3333, 0.6667, 0.1862], ["C", 0.3333, 0.1667, 0.1862], ["C", 0.5, 0.5, 0.1862], ["C", 0.6667, 0.8333, 0.1862], ["C", 0.5, 1.0, 0.1862], ["C", 0.6667, 0.3333, 0.1862], ["C", 0.8333, 0.6667, 0.1862], ["C", 0.8333, 0.1667, 0.1862], ["Si", 1.0, 0.5, 0.2293], ["Si", 0.1667, 0.8333, 0.2293], ["Si", 0.0, 0.0, 0.2293], ["Si", 0.1667, 0.3333, 0.2293], ["Si", 0.3333, 0.6667, 0.2293], ["Si", 0.3333, 0.1667, 0.2293], ["Si", 0.5, 0.5, 0.2293], ["Si", 0.6667, 0.8333, 0.2293], ["Si", 0.5, 1.0, 0.2293], ["Si", 0.6667, 0.3333, 0.2293], ["Si", 0.8333, 0.6667, 0.2293], ["Si", 0.8333, 0.1667, 0.2293], ["C", 0.1667, 0.6667, 0.2437], ["C", 0.3333, 0.0, 0.2437], ["C", 0.1667, 0.1667, 0.2437], ["C", 0.3333, 0.5, 0.2437], ["C", 0.5, 0.8333, 0.2437], ["C", 0.5, 0.3333, 0.2437], ["C", 0.6667, 0.6667, 0.2437], ["C", 0.8333, 0.0, 0.2437], ["C", 0.6667, 0.1667, 0.2437], ["C", 0.8333, 0.5, 0.2437], ["C", 0.0, 0.8333, 0.2437], ["C", 0.0, 0.3333, 0.2437], ["H", 0.1667, 0.6667, 0.268], ["H", 0.3333, 0.0, 0.268], ["H", 0.1667, 0.1667, 0.268], ["H", 0.3333, 0.5, 0.268], ["H", 0.5, 0.8333, 0.268], ["H", 0.5, 0.3333, 0.268], ["H", 0.6667, 0.6667, 0.268], ["H", 0.8333, 0.0, 0.268], ["H", 0.6667, 0.1667, 0.268], ["H", 0.8333, 0.5, 0.268], ["H", 0.0, 0.8333, 0.268], ["H", 0.0, 0.3333, 0.268], ["O", 0.3725, 0.0734, 0.9154], ["O", 0.3317, 0.8016, 0.7038], ["O", 0.9594, 0.2861, 0.722], ["O", 0.6643, 0.2227, 0.714], ["O", 0.4128, 0.3929, 0.8034], ["Zr", 0.8636, 0.3932, 0.6998], ["O", 0.5094, 0.431, 0.7135], ["O", 0.2207, 0.1322, 0.8024], ["O", 0.3014, 0.4264, 0.744], ["O", 0.0482, 0.5284, 0.7989], ["Zr", 0.5465, 0.8712, 0.6944], ["O", 0.8927, 0.8481, 0.7755], ["Zr", 0.5308, 0.6126, 0.8229], ["O", 0.7398, 0.0172, 0.7819], ["O", 0.3238, 0.1553, 0.9657], ["O", 0.1453, 0.8391, 0.777], ["O", 0.0048, 0.5042, 0.9635], ["O", 0.517, 0.7024, 0.9057], ["Zr", 0.5964, 0.9511, 0.8262], ["O", 0.8448, 0.4769, 0.857], ["O", 0.6786, 0.8262, 0.8368], ["O", 0.9883, 0.9069, 0.8559], ["O", 0.1061, 0.8223, 0.7193], ["O", 0.4039, 0.7362, 0.8236], ["O", 0.3457, 0.8155, 0.9098], ["Zr", 0.3063, 0.8742, 0.7433], ["O", 0.2877, 0.2453, 0.9159], ["Zr", 0.6759, 0.6165, 0.6902], ["O", 0.5078, 0.4782, 0.9611], ["O", 0.3716, 0.0671, 0.7136], ["Zr", 0.165, 0.0245, 0.9322], ["O", 0.5745, 0.6536, 0.7756], ["Zr", 0.9494, 0.125, 0.6961], ["O", 0.188, 0.5356, 0.7081], ["O", 0.4228, 0.1824, 0.8584], ["O", 0.6453, 0.8094, 0.962], ["O", 0.1247, 0.852, 0.9027], ["O", 0.158, 0.8411, 0.9622], ["Zr", 0.1268, 0.4731, 0.755], ["O", 0.7608, 0.9778, 0.7155], ["O", 0.4838, 0.016, 0.7935], ["O", 0.3407, 0.4964, 0.8498], ["Zr", 0.4193, 0.1573, 0.8112], ["O", 0.9434, 0.2591, 0.914], ["Al", 0.1911, 0.669, 0.6805], ["Zr", 0.1984, 0.2931, 0.823], ["O", 0.1896, 0.7136, 0.8601], ["O", 0.7433, 0.9828, 0.9107], ["O", 0.5172, 0.0167, 0.6629], ["O", 0.8259, 0.1637, 0.9633], ["Zr", 0.3544, 0.6743, 0.8741], ["O", 0.0146, 0.0077, 0.6618], ["O", 0.65, 0.5505, 0.8433], ["Zr", 0.1564, 0.6811, 0.9329], ["Zr", 0.6274, 0.3739, 0.8662], ["Zr", 0.3241, 0.9597, 0.876], ["O", 0.7978, 0.7591, 0.7236], ["O", 0.0137, 0.5206, 0.6629], ["Zr", 0.3355, 0.4767, 0.6971], ["O", 0.962, 0.5593, 0.9105], ["O", 0.7531, 0.5335, 0.774], ["O", 0.5138, 0.9986, 0.9632], ["Al", 0.5149, 0.1711, 0.6851], ["O", 0.2098, 0.5349, 0.9054], ["O", 0.6336, 0.3024, 0.8223], ["O", 0.8103, 0.7112, 0.8975], ["O", 0.2559, 0.9434, 0.83], ["O", 0.4957, 0.5108, 0.66], ["O", 0.3529, 0.1577, 0.6621], ["O", 0.1038, 0.1029, 0.7162], ["O", 0.2714, 0.6885, 0.766], ["Zr", 0.5006, 0.4349, 0.7591], ["O", 0.6626, 0.2811, 0.9057], ["Zr", 0.4895, 0.2818, 0.9333], ["O", 0.5317, 0.9444, 0.7394], ["O", 0.0971, 0.2426, 0.8645], ["Zr", 0.1998, 0.729, 0.8107], ["Zr", 0.0443, 0.924, 0.8101], ["O", 0.8274, 0.6739, 0.6589], ["Zr", 0.161, 0.3289, 0.9112], ["O", 0.5199, 0.6816, 0.7097], ["Al", 0.8875, 0.1721, 0.8021], ["Zr", 0.8357, 0.4725, 0.8091], ["Zr", 0.9194, 0.6851, 0.7451], ["Zr", 0.8441, 0.36, 0.9313], ["O", 0.181, 0.3336, 0.664], ["O", 0.7915, 0.125, 0.8398], ["O", 0.6642, 0.8293, 0.6613], ["Zr", 0.9557, 0.6959, 0.8728], ["O", 0.0174, 0.0678, 0.9092], ["O", 0.8498, 0.1866, 0.6627], ["O", 0.4966, 0.9364, 0.8659], ["O", 0.9774, 0.7037, 0.8232], ["O", 0.3241, 0.6886, 0.9617], ["O", 0.333, 0.6595, 0.6597], ["Al", 0.8938, 0.0838, 0.9361], ["Zr", 0.7211, 0.8456, 0.7553], ["O", 0.1517, 0.323, 0.9594], ["O", 0.7969, 0.5354, 0.7096], ["Zr", 0.9065, 0.038, 0.866], ["O", 0.5629, 0.4536, 0.9047], ["O", 0.8138, 0.2807, 0.7848], ["Zr", 0.176, 0.9978, 0.6918], ["O", 0.9877, 0.0091, 0.9626], ["O", 0.661, 0.3247, 0.6626], ["O", 0.6709, 0.3295, 0.9632], ["O", 0.508, 0.2447, 0.7665], ["O", 0.9767, 0.0781, 0.8188], ["Zr", 0.6596, 0.6465, 0.9289], ["O", 0.9781, 0.5253, 0.7385], ["Zr", 0.5438, 0.8819, 0.931], ["O", 0.1706, 0.8196, 0.6609], ["O", 0.0769, 0.3115, 0.7909], ["O", 0.8104, 0.6631, 0.9614], ["Zr", 0.6382, 0.1505, 0.7588]]}, "definitions": "The barrier for holes is the channel's valence edge less the insulator's, and that for electrons is the insulator's conduction edge less the channel's. By our own rule, the glass's valence edge passes over one filled level for every 20 anions, which in oxides usually puts it 0.2 to 0.7 eV under the highest, and with nitrogen can put it further. Its conduction edge passes over up to as many empty levels that are spread over fewer than ten atoms.", "run_times": ["r²SCAN and HSE06 on the channel's crystal (8 atoms): 8 s on 16 vCPUs (Intel Xeon).", "melt, quench and vibrations of the glass with PET-MAD, 6 runs (103 atoms): 2,084 to 2,220 s each on 4 vCPUs (AMD EPYC).", "r²SCAN relaxation of the glass in the DFT code, 6 runs (103 atoms): 127 to 911 s each on 16 vCPUs (AMD EPYC, Intel Xeon).", "levels of the glass in the DFT code, once with HSE06 and twice with dielectric-dependent PBE0, 6 runs (103 atoms): 203 to 425 s each on 16 vCPUs (AMD EPYC, Intel Xeon).", "melt and quench of the insulator on the channel with PET-MAD, 10 runs (283 atoms): 1,356 to 1,946 s each on 16 vCPUs (AMD EPYC).", "r²SCAN relaxation of the stack in the DFT code, 10 runs (379 atoms): 182 to 670 s each on 16 vCPUs (AMD EPYC, Intel Xeon)."]}